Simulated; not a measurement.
{"step": "TaBr5* + Al* → TaBr4* + AlBr*", "face": "Al₃Ta(110)", "about": "Part of a network of reactions for the thermal atomic layer deposition of Al3Ta on itself. The slab was cut from the crystal at rev-vdW-DF2's lattice (a = 3.846, c = 8.550 Å), and is 8.1 Å thick, with its lowest 57% of atoms held and Al outermost. In rev-vdW-DF2 it had the lowest surface energy of 23 endings of 9 low-index faces that aren't polar, each in its smallest cell, at chemical potentials midway between those of the film's equilibria with its two neighbouring solids. In rev-vdW-DF2's tests of this slab with Cl, CO and an adatom, a finer k-mesh than the energies' moved an energy of adsorption by up to 0.01 eV (0.7%), a wider cell (where the site was the same) by 0.01 eV (0.6%), and more held layers by 0.04 eV (2.3%), where the percentages are of those energies' mean size.", "method": "Plane-wave PAW DFT in our DFT code. rev-vdW-DF2 made the structures and vibrations, from starts that learned potentials proposed, and r²SCAN+rVV10, optB88-vdW and RPBE are single points on those structures. optB88-vdW is close kin to rev-vdW-DF2, so their agreement shows little, and RPBE has no dispersion, so it binds large fragments too weakly. A star marks what is adsorbed. Each fragment is alone in its cell on a clean face, where a film that grows is crowded and rough. Energies are electronic, with no zero-point energy unless they say so. The slab is Al66Ta18, with its lowest 48 atoms held, in a cell of 1.40 nm² by 25 Å, with a dipole correction. Its k-mesh is 2×2 shifted for structures and 3×3 for energies, which are extrapolated from a Gaussian smearing of 0.2 eV. Each energy had a search for lower electronic states. rev-vdW-DF2's also tested for a magnet, and the other methods have spin only where it found one. Wavenumbers are with the slab held still, so by the reduced mass the stretch of a bond to one of its atoms is too low, by up to about half where that atom is much the lighter. Reactants and products are each at their lowest found, and apart, from runs that aren't among those timed here. For a metal complex that any cycle doses, a whole silane, H2, O2, O3 and N2O, that is only among the forms in which it lands from the gas. Atoms count as bonded within 1.22 times the sum of their covalent radii plus 0.1 Å, and hollows of different stacking aren't told apart.", "search": "The learned potential PET-MAD began 18 scans and 40 guesses with the bonds half made, and refined the lowest, which it also tried at 24 other places. Another learned potential climbed from 32 copies of the lowest tops. DFT tried 4 of the lowest paths, and a lower one may exist. Moves between sites and conformers are taken to be faster than the step. One calculator jumped between all these structures, which is the likely cause of any warning on its trajectory's energy.", "known_errors": ["Against 15 barriers of small molecules on Ru, Rh, Ir and NiAl, derived from measurements (three are those of functionals that match molecular beams, one of them RPBE), the mean absolute error was 0.41 eV (46% of the mean size) in rev-vdW-DF2, 0.50 (55%) in r²SCAN+rVV10, 0.35 (39%) in optB88-vdW and 0.16 (18%) in RPBE. On average rev-vdW-DF2 put the 7 from the gas 0.56 eV (77%) too low, the 5 splittings on the surface 0.29 eV (31%) too low and the 3 recombinations 0.28 eV (22%) too high. In rev-vdW-DF2, 29 differences between them of over 0.2 eV (0.87 on average) were 58% off, and 86% had the right sign. So rev-vdW-DF2 missed our pass mark (0.2 eV and 25%, with differences under 50% off and 85% right in sign). RPBE met it. Trends between faces are barely tested. No measured case had a halogen, a precursor or a large ligand, or was on Mo or a silicide.", "In all 26 whole reactions that were checked against tabulated enthalpies (of metal halides, carbonyls and RuO₄), all four methods put the way from the gaseous precursor to the film too far uphill, by a mean 1.6 to 1.9 eV a molecule (47% to 57% of the mean size). Their spread doesn't show this error, and how it's shared among the steps is unknown.", "A random 162 steps were searched again on PET-MAD alone, about three times as hard and from another seed. In rev-vdW-DF2 its top was over 0.1 eV lower (about 14% of a typical barrier) in 24, and that much higher in 11. Only 10 of the lower ones were converged saddles that lead to the products, and those were at most 0.5 eV lower.", "As a test of the program alone, VASP made r²SCAN+rVV10 single points on the same structures for 1099 steps of smaller fragments without spin. Its barriers differed from our DFT code's by a mean 0.004 eV (0.6% of their mean size), and by at most 0.03."], "outcome": "The top is a saddle that was converged on DFT's forces, with a negative curvature along its mode. DFT relaxations from its two sides gave the structures before and after it. Those could stop at 0.05 eV/Å, so either may be a shelf and no true minimum.", "top_above_the_reactants_eV": {"rev-vdW-DF2": 0.57, "r²SCAN+rVV10": 0.79, "optB88-vdW": 0.61, "RPBE": 0.8, "range": "0.23 eV, 33% of their mean size (0.22 eV without RPBE)"}, "reaction_energy_eV": {"rev-vdW-DF2": -0.9, "r²SCAN+rVV10": -0.72, "optB88-vdW": -0.89, "RPBE": -0.83, "range": "0.18 eV, 22% of their mean size (0.18 eV without RPBE)", "signs": "agree"}, "rates": {"about": "By transition-state theory, at kT/h over the highest in free energy of the top and the two sides, with no tunnelling, diffusion or count of equivalent paths. Where two fragments meet, a constant is per site, and is to be multiplied by both coverages. The adsorbate's atoms vibrate harmonically on a rigid slab, with imaginary modes and those under 50 cm⁻¹ raised to that, which understates the entropy of what is loosely bound.", "°C": [200, 300, 400], "forward": {"rev-vdW-DF2_zero_point_change_to_the_top_eV": 0.0, "rev-vdW-DF2_prefactor_over_the_top_at_300_°C_per_s": "2.0e+12", "log10_rate_constant_per_s": {"rev-vdW-DF2": [6.2, 7.3, 8.1], "r²SCAN+rVV10": [3.9, 5.3, 6.4], "optB88-vdW": [5.8, 7.0, 7.7], "RPBE": [3.8, 5.3, 6.3], "range": [2.4, 2.0, 1.8], "range_without_RPBE": [2.3, 2.0, 1.7]}}, "backward": {"rev-vdW-DF2_zero_point_change_to_the_top_eV": -0.01, "rev-vdW-DF2_prefactor_over_the_top_at_300_°C_per_s": "2.8e+12", "log10_rate_constant_per_s": {"rev-vdW-DF2": [-3.1, -0.3, 1.6], "r²SCAN+rVV10": [-3.5, -0.7, 1.3], "optB88-vdW": [-3.4, -0.6, 1.4], "RPBE": [-4.8, -1.7, 0.4], "range": [1.7, 1.4, 1.2], "range_without_RPBE": [0.4, 0.4, 0.3]}}}, "in_rev-vdW-DF2": {"apart": {"TaBr5*": "Ta to 4 Al and 1 Ta; Br to 1 Al (×4)", "Al*": "Al to 5 Al", "AlBr*": "Al to 4 Al and 1 Ta", "TaBr4*": "Ta to 4 Al and 1 Ta; Br to 1 Al (×4)"}, "along_the_path": {"before": {"eV_against_the_top_on_the_structures_mesh": -0.38, "parting_Ta1–Br6_Å": 2.71, "forming_Br6–Al7_Å": 4.47, "bonded": "Ta to 5 Al; Br to 2 Al (×2); Br to 1 Al (×2); Al to 5 Al"}, "top": {"eV_against_the_top_on_the_structures_mesh": 0.0, "parting_Ta1–Br6_Å": 2.92, "forming_Br6–Al7_Å": 2.52, "bonded": "Ta to 3 Al and 1 Ta; Br to 1 Al (×4); Al to 4 Al and 1 Ta"}, "after": {"eV_against_the_top_on_the_structures_mesh": -2.21, "parting_Ta1–Br6_Å": 5.56, "forming_Br6–Al7_Å": 2.47, "bonded": "Ta to 5 Al and 1 Ta; Br to 1 Al (×4); Al to 4 Al and 1 Ta"}}, "at_the_top": {"bonds_to_the_slab_Å": {"Ta1–Al(s)": [2.75, 2.75, 3.02], "Ta1–Ta(s)": [3.29], "Br2–Al(s)": [2.45], "Br3–Al(s)": [2.62], "Br5–Al(s)": [2.45], "Br6–Al(s)": [2.62], "Al7–Ta(s)": [2.62], "Al7–Al(s)": [2.85, 2.85, 3.1, 3.11]}, "own_bonds_Å": {"Ta1–Br2": 2.88, "Ta1–Br3": 2.92, "Ta1–Br4": 2.59, "Ta1–Br5": 2.87, "Ta1–Br6": 2.92, "Br3–Al7": 2.52, "Br6–Al7": 2.52}, "bader_charge_e": -1.85, "bader_charges_e": {"Ta1": 0.75, "Br2": -0.69, "Br3": -0.76, "Br4": -0.53, "Br5": -0.69, "Br6": -0.76, "Al7": 0.84}, "work_function_eV": {"clean": 4.01, "with_it": 4.71}, "d_band_centre_of_the_bonded_atoms_when_clean_eV": 0.47, "largest_move_of_a_slab_atom_Å": 0.15, "wavenumbers_cm-1": "22 27 35 45 68 70 76 80 90 90 93 107 116 126 138 153 161 167 189 246 306", "structure_Å": "Ta1 0.00 0.00 1.69; Br2 2.12 -1.81 2.40; Br3 -2.21 1.70 2.54; Br4 0.08 0.00 4.28; Br5 2.12 1.80 2.40; Br6 -2.22 -1.70 2.54; Al7 -3.64 0.00 1.35; Ta(s) 1.43 0.00 -1.27; Al(s) -1.30 0.00 -1.04; Al(s) 0.09 2.18 0.02; Al(s) 0.09 -2.19 0.02; Al(s) 2.85 -2.13 0.09; Al(s) -2.59 2.28 0.01; Al(s) 2.85 2.13 0.09; Al(s) -2.59 -2.28 0.01; Ta(s) -4.01 0.00 -1.25; Al(s) -5.36 2.18 -0.04; Al(s) -5.36 -2.19 -0.04"}}, "notes": ["Past the top further bonds part, to give AlBr3* + TaBr2*, so the path doesn't end at the equation's products, and any backward rate follows only from detailed balance."], "doubts": ["Some of these results are doubtful; see the notes after them."], "notes_on_the_results": {"doubts": ["AlBr* moves an atom of the slab by 0.83 Å, so it doesn't simply lie on the face as that was cut.", "On a rigid slab the saddle has no imaginary mode, so its lowest one is left out of the rates."]}, "run_times": ["a search for a fragment's poses with the learned potential PET-MAD (90 atoms): 463 s on 16 vCPUs (AMD EPYC).", "a search for a step's saddles with the learned potential PET-MAD (91 atoms): 1,643 s on 16 vCPUs (AMD EPYC).", "rev-vdW-DF2 search for a saddle and its ends in our DFT code, with the learned potential PET-MAD choosing the steps, 2 runs (91 atoms): 810 to 3,668 s each on 16 vCPUs (AMD EPYC).", "rev-vdW-DF2 relaxation of a slab in our DFT code (84 atoms): 35 s on 16 vCPUs (AMD EPYC).", "rev-vdW-DF2 single point on a slab in our DFT code, with a search for lower electronic states, 3 runs (84 to 91 atoms): 18 to 290 s each on 16 vCPUs (AMD EPYC).", "r²SCAN+rVV10 single point on a slab in our DFT code, with a search for lower electronic states, 2 runs (84 to 91 atoms): 126 to 131 s each on 16 vCPUs (AMD EPYC).", "optB88-vdW single point on a slab in our DFT code, with a search for lower electronic states, 2 runs (84 to 91 atoms): 29 to 423 s each on 16 vCPUs (AMD EPYC, Intel Xeon).", "RPBE single point on a slab in our DFT code, with a search for lower electronic states, 2 runs (84 to 91 atoms): 28 to 36 s each on 16 vCPUs (AMD EPYC).", "searches for saddles and their ends with a learned potential, and not DFT (91 atoms): 8 s on one shared H100.", "rev-vdW-DF2 force constants of an adsorbate by finite differences in our DFT code, 2 runs (91 atoms): 325 to 594 s each on 16 vCPUs (AMD EPYC, Intel Xeon)."]}